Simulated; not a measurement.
{"formula": "Na3BiMg2O6", "space_group": "C2/m", "property": "quasiparticle band gap", "method": {"name": "G₀W₀ from r²SCAN, without phonons or spin–orbit coupling, but for the values that name the coupling", "program": "dft", "known_error": "In our tests on nine simple compounds of Tl, Pb or Bi, G₀W₀ from r²SCAN was 0.3 eV too wide on average with spin–orbit coupling."}, "notes": ["For the gap with spin–orbit coupling, each band edge is moved as the coupling moves it in r²SCAN.", "Excitons absorb light below this gap: by some tens of meV in a covalent semiconductor, by up to several tenths of an eV in an oxide, and by 1 to 4 eV where molecular ions or separate groups, such as NO₂⁻ or VO₄³⁻, hold them.", "The DFT code gives the quasiparticle levels, and our own scripts extrapolate them in plane waves and k-points and interpolate them onto a denser mesh of k-points.", "Coordinates of k are in the reciprocal axes of the conventional cell."], "structure": {"cell": {"a": 5.426, "b": 9.402, "c": 5.7, "beta": 108.42}, "sites": [["Na", "2a", 0, 0, 0], ["Na", "4g", 0, 0.3278, 0], ["Bi", "2d", 0, 0.5, 0.5], ["Mg", "4h", 0, 0.1664, 0.5], ["O", "4i", 0.2395, 0, 0.7088], ["O", "8j", 0.2346, 0.3348, 0.7085]], "relaxed_in": "r²SCAN", "starting_structure": "a calculated one from the Materials Cloud three-dimensional crystals database, as copied in the data set Massive Atomic Diversity"}, "values": {"band_gap_eV": 4.51, "gap_type": "indirect", "valence_top_at": "zone-boundary point k = (0, 1, 0)", "conduction_bottom_at": "Γ", "least_direct_gap_eV": 4.65, "least_direct_gap_at": "Γ", "numerical_error_eV": 0.06, "quasiparticle_weight_at_valence_top": 0.75, "quasiparticle_weight_at_conduction_bottom": 0.81, "gap_between_the_same_states_in_r²SCAN_eV": 2.62, "gap_between_the_same_states_with_bare_exchange_eV": 11.1, "band_gap_with_spin_orbit_eV": 4.54, "least_direct_gap_with_spin_orbit_eV": 4.66}, "ground_state": {"method": "r²SCAN", "program": "dft", "energy_above_hull_meV_per_atom": 0, "band_gap_eV": 2.62, "band_gap_with_spin_orbit_eV": 2.64, "magnetic_order": "none"}, "notes_on_the_results": {"notes": ["On 48 k-points, with the screening and the empty bands cut off at 100 eV, G₀W₀'s gap is an unconverged 4.30 eV. Extrapolating the mesh, from 24 and 48 points, changes that by 0.00 eV. Extrapolating the basis, by runs with harder PAW files and cutoffs of up to 260 eV on a coarser mesh, and by a remainder that is fitted to higher cutoffs in small cells, changes it by +0.21 eV. The numerical error is about ±0.06 eV, mostly from the basis."]}, "run_times": {"this_property": ["G₀W₀@r²SCAN quasiparticle energies with their ground state, 4 runs (12 atoms): from 9 s (2×2×2 k-mesh, 362 bands, 100 eV screening cutoff) to 41 s (2×2×2 k-mesh, 717 bands, 165 eV screening cutoff) on 4 vCPUs (Intel Xeon), summing to 92 s.", "G₀W₀@r²SCAN quasiparticle energies with their ground state, 2 runs (12 atoms): 19 s (48 k-points, 362 bands, 100 eV screening cutoff) and 43 s (2×2×2 k-mesh, 1,366 bands, 260 eV screening cutoff) on 16 vCPUs (Intel Xeon).", "r²SCAN single point with band energies (12 atoms, 80 k-points, bands at 21 k-points): 13 s on 4 vCPUs (Intel Xeon).", "r²SCAN+SOC single point with band energies (12 atoms, 80 k-points, with a search for the band edges over many further k-points): 6 s on 16 vCPUs (AMD EPYC).", "Together these used 25 vCPU-minutes."]}}